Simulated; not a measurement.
{"formula": "AgInS2", "space_group": "Pna2_1", "property": "core-level binding energy in X-ray photoemission", "of": {"line": "Ag 3d5/2"}, "method": {"name": "HSE06 without the valence electrons' spin–orbit coupling, with a core electron taken out of one atom in a supercell of 32 atoms, and the valence electrons relaxed (ΔSCF)", "program": "dft", "known_error": "In our tests without moments, this calculation in HSE06 put 15 measured lines of elements past Ti too low by 0.4 to 2.8 eV, so only differences between one element's crystals should be set against measurements."}, "notes": ["The hole leaves the supercell charged. The DFT code adds 0.35 eV for its periodic images, with the electrons' permittivity of 6.3 to 6.5 that it gives in r²SCAN.", "Counted from the valence band's top, an energy tells as much of that top as of the atom's charge, and a spectrum that is counted from the Fermi level would lie higher.", "The energies are the calculation's own, with no measured line to set their scale. In the supercell, the DFT code's search for a lower state of the electrons was off. Satellites, vibrations and surfaces are left out.", "The remaining notes are on the crystal's structure and ground state.", "r²SCAN puts Cu's and Ag's filled d levels too high, so such a compound's gap is typically 0.6 to 1.1 eV too narrow, and can close."], "structure": {"cell": {"a": 7.049, "b": 8.297, "c": 6.744}, "sites": [["Ag", "4a", 0.0883, 0.124, 0], ["In", "4a", 0.0771, 0.6258, -0.0046], ["S", "4a", 0.0719, 0.6217, 0.3637], ["S", "4a", 0.0892, 0.1285, 0.3786]], "relaxed_in": "r²SCAN", "starting_structure": "a measured one from the Crystallography Open Database"}, "values": {"binding_energy_from_the_valence_band_top_eV": 364.68, "counted_from": "the valence band's top"}, "ground_state": {"method": "r²SCAN", "program": "dft", "energy_above_hull_meV_per_atom": 0, "magnetic_order": "none"}, "notes_on_the_results": {"notes": ["The same calculation in plain r²SCAN gives 367.37 eV. Part of that difference is the core's own, and alike in all of the element's crystals."]}, "run_times": {"this_property": ["HSE06 single point (16 atoms, 32 k-points): 30 s on 16 vCPUs (AMD EPYC).", "r²SCAN DFPT permittivity and Born charges with their ground state (16 atoms, 96 k-points, 504-point k-mesh for the density and further k-points of its own for the field's response): 2.5 min on 16 vCPUs (AMD EPYC).", "pydefect, image-charge correction: 1 s on 4 vCPUs (Intel Xeon).", "HSE06 ΔSCF core-level binding energy from a ground state and a spin-polarised core-hole run (32 atoms, 16 k-points): 29 min on 32 vCPUs (AMD EPYC).", "r²SCAN single point (16 atoms, 32 k-points): 23 s on 4 vCPUs (AMD EPYC).", "r²SCAN ΔSCF core-level binding energy from a ground state and a spin-polarised core-hole run (32 atoms, 16 k-points): 39 s on 16 vCPUs (AMD EPYC).", "Together these used 17 vCPU-hours."]}}